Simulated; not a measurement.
{"formula": "BaMnZnP", "space_group": "P4/nmm", "property": "magnetic ground state among collinear orders", "method": {"name": "r²SCAN+rVV10", "program": "dft", "known_error": "On metals of V to Ni other than oxides and halides in our tests, it told rightly whether a magnet has a net moment or is an antiferromagnet in 82 of 96, made strong magnets' net moments 14% too large on average, and gave moments to 13 of 22 that have no magnetic order. Its competing phases and elements may have used any of our builds. Put on one zero, their energies agreed within 0.13 meV per atom in nine of ten, but about one magnetic run in fifty ended in another state."}, "notes": ["The moments are spins alone, and a site's is that within a sphere whose radius is about 0.4 of its atom's shortest bond.", "Plain r²SCAN's moments in the antiferromagnetic metals that we tested were about right where the measured ones are large, but 1 to 2 μB too high where those are about 2 μB or less. Plain r²SCAN also gives moments, small or large, to many metals that have no magnetic order."], "caution": "Some of these results are doubtful; see the notes after them.", "values": {"magnetic_order": "antiferromagnetic", "kind_of_order_is_decided_in_this_method": true, "net_moment_μB_per_formula_unit": 0.0, "site_moments_μB": {"Mn": [3.59, -3.59]}, "list_of_orders": [{"order": "the ground state's order (spins opposed in all of the Mn–Mn pairs at 2.81 Å and none at 12.07 Å)", "energy_meV_per_magnetic_atom": -449}, {"order": "spins opposed in all of the Mn–Mn pairs at 2.81 Å and all at 12.07 Å", "energy_meV_per_magnetic_atom": -446}, {"order": "spins opposed in half of the Mn–Mn pairs at 2.81 Å and all at 12.07 Å", "energy_meV_per_magnetic_atom": -326}, {"order": "spins opposed in half of the Mn–Mn pairs at 2.81 Å and none at 12.07 Å", "energy_meV_per_magnetic_atom": -282}, {"order": "parallel spins", "energy_meV_per_magnetic_atom": 0}]}, "structure": {"origin_choice": 2, "cell": {"a": 3.974, "c": 12.067}, "sites": [["Ba", "2c", 0.25, 0.25, 0.2574], ["Mn", "2a", 0.75, 0.25, 0], ["Zn", "2b", 0.75, 0.25, 0.5], ["P", "2c", 0.25, 0.25, 0.8841]], "relaxed_in": "r²SCAN+rVV10", "starting_structure": "a calculated one from the Alexandria database"}, "ground_state": {"method": "r²SCAN+rVV10", "program": "dft", "energy_above_hull_meV_per_atom": 129}, "notes_on_the_results": {"notes": ["By their coarse meshes of k-points, the list's energies can be several meV off.", "Spins are opposed in all of the Mn–Mn pairs at 2.81 Å and in none at 3.97 Å. The spins form alternating (100) layers, 2.0 Å apart.", "This is the lowest state found from 25 collinear starts. The list's distances and energies, per Mn, are from rougher runs with fewer k-points, on one structure close to the final one. With the two compared states relaxed and with the full k-points, this state lies 401 meV per Mn below parallel spins. The list leaves out further states, from +5.2 up."]}}